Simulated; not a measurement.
{"series": "XPS lines: F on the dangling bonds in a stack of Al₂O₃ on cation-terminated In₀.₅Ga₀.₅As(001)", "what_changes": "the site. The atom with the hole differs too, as each member says", "about": "These values are gathered from the members' own records, and the series may have further members that aren't given here. A pair of members is compared in the methods that have both. The methods disagree on it if two put it in opposite orders, each by more than any stated margin, and it's otherwise too close to tell if one is within that margin. Signs are counted likewise. A percentage is null where the mean size is within the margin. Agreement between methods doesn't show that they're right.", "quantities": [{"quantity": "the added atom's F 1s binding energy from the valence edge of In₀.₅Ga₀.₅As, in eV, with the defect in charge 0", "methods_and_checks": ["XPS binding energies by ΔSCF in VASP 6.6.1, with plane waves to 420 eV and PAW potentials, in the screened hybrid HSE06, the meta-GGA r²SCAN and the GGA PBEsol, each self-consistent. A binding energy is the total energy with one core electron taken from one atom, less the ground state's, with the atoms held. The valence electrons relax about the hole. The hole is spherical and has no spin, and the other core electrons are frozen, so there are no multiplets, spin–orbit splittings, satellites or widths. The structures were relaxed beforehand in our DFT code's HSE06. The runs have the one k-point (¼, ¼, ¼). The electron leaves the cell, and the hole's periodic images are removed by this study's own solution of Komsa and Pasquarello's model, with the layers' calculated optical permittivities. That leaves a lone hole at its nearest interface, with the thick layer on each side going on for ever, and with any layer of under 8.5 Å between them as it is. No layer has free carriers. The defect has the lowest form that a search found near its site, from starts that were built by rule or proposed by learned potentials. It's named as it was built, and its bonds show what it became. Only a few of the added and near atoms have a hole. Most near ones were picked for a bond to an added atom or for the largest change of their potential in our DFT code, so they aren't typical. Each charge has the spin that a search for lower electronic states found in our DFT code, and keeps it with the hole. Of the charges that stayed at the defect, those given are up to three that HSE06 has lowest as the Fermi level crosses the gap of In₀.₅Ga₀.₅As, with the one at its top, and the neutral one of a bare O vacancy. None under −4 was tried, and those over +4 only for some impurities and added protons. The defect's own images are removed by that model too, with static permittivities, and its cell is lined up with the clean stack at the far atoms. Each binding energy is calculated as a difference from the same line in a gas, and put on an absolute scale by the measured F 1s at 694.23 eV in HF (as given in Huang, J. Chem. Theory Comput., 20, 7990, 2024). A shift uses no measured value. The valence edge of In₀.₅Ga₀.₅As is its bulk's, at the layer's middle in the clean stack, in each functional's own bands, and a crystal's includes spin–orbit coupling. Its distance from this cell's last filled level is our DFT code's, with r²SCAN's for PBEsol. A measurement from the Fermi level is higher by that level's height over the edge. Against measurements, this study's HSE06 values (r²SCAN's at metals) were off on average by 0.32 eV (28.4%) in 55 shifts of atoms at interfaces or defects (with the right sign in 50 of the 51 of 0.3 eV or more), 0.33 eV (12.1%) in 16 shifts between layers (with the right sign in 16 of the 16 of 0.3 eV or more) and 0.42 eV (42% of a typical shift of 1 eV) in 38 lines counted from another element's or from a metal's Fermi level. Our marks are 25% with nine right signs in ten for each of the first two groups, and 0.5 eV for the third. By those, the first misses. Without GeO₂'s values, whose miss led us to change Ge's PAW file, the first group was 0.29 eV (26.6%) off, and the first misses. 49 more measured values have no calculated one. A measured peak's assignment to a bonding is itself often inferred, and some were measured on another shell, as Ga's and Ge's 3d. As a test of the frozen core, HSE06's shifts between gas molecules were set against all-electron ΔSCF in PySCF: F 1s was, on average over 9 shifts, 0.05 eV (3%) off, mostly too large. Each value is one atom's, in one small model, and atoms of one bonding differ by a few tenths of an eV in a glass. The core is frozen but for the hole."], "members": [{"member": "a dangling bond on Ga, backed by two As and one O, with F (built at H114), 0.1 Å into the In₀.₅Ga₀.₅As from interface 1: F263, added, with bonds to one Ga", "HSE06": 683.21, "r²SCAN": 683.49, "PBEsol": 683.59}, {"member": "a dangling bond on Ga, backed by two As and one O, with F (built at H122), at interface 2: F263, added, with bonds to one Al and one Ga", "HSE06": 683.74, "r²SCAN": 684.05, "PBEsol": 684.16}], "agreement": {"margin": 0.1, "all methods": {"on_each_member's_sign": {"agree": 2, "disagree": 0}, "on_each_pair's_order": {"agree": 1, "disagree": 0}}, "r²SCAN against HSE06": {"on_each_member's_sign": {"agree": 2, "disagree": 0}, "on_each_pair's_order": {"agree": 1, "disagree": 0}, "mean_difference": 0.295, "mean_absolute_difference_as_percent_of_the_mean_size": 0.0, "mean_absolute_difference_in_changes_between_members_as_percent_of_their_mean_size": 5.7}, "PBEsol against HSE06": {"on_each_member's_sign": {"agree": 2, "disagree": 0}, "on_each_pair's_order": {"agree": 1, "disagree": 0}, "mean_difference": 0.4, "mean_absolute_difference_as_percent_of_the_mean_size": 0.1, "mean_absolute_difference_in_changes_between_members_as_percent_of_their_mean_size": 7.5}}}, {"quantity": "the change that the defect makes in an atom's Ga 2p binding energy, in eV, with the defect in charge 0", "methods_and_checks": ["XPS binding energies by ΔSCF in VASP 6.6.1, with plane waves to 420 eV and PAW potentials, in the screened hybrid HSE06, the meta-GGA r²SCAN and the GGA PBEsol, each self-consistent. A binding energy is the total energy with one core electron taken from one atom, less the ground state's, with the atoms held. The valence electrons relax about the hole. The hole is spherical and has no spin, and the other core electrons are frozen, so there are no multiplets, spin–orbit splittings, satellites or widths. The structures were relaxed beforehand in our DFT code's HSE06. The runs have the one k-point (¼, ¼, ¼). The electron leaves the cell, and the hole's periodic images are removed by this study's own solution of Komsa and Pasquarello's model, with the layers' calculated optical permittivities. That leaves a lone hole at its nearest interface, with the thick layer on each side going on for ever, and with any layer of under 8.5 Å between them as it is. No layer has free carriers. The defect has the lowest form that a search found near its site, from starts that were built by rule or proposed by learned potentials. It's named as it was built, and its bonds show what it became. Only a few of the added and near atoms have a hole. Most near ones were picked for a bond to an added atom or for the largest change of their potential in our DFT code, so they aren't typical. Each charge has the spin that a search for lower electronic states found in our DFT code, and keeps it with the hole. Of the charges that stayed at the defect, those given are up to three that HSE06 has lowest as the Fermi level crosses the gap of In₀.₅Ga₀.₅As, with the one at its top, and the neutral one of a bare O vacancy. None under −4 was tried, and those over +4 only for some impurities and added protons. The defect's own images are removed by that model too, with static permittivities, and its cell is lined up with the clean stack at the far atoms. Each binding energy is calculated as a difference from the same line in a gas. A shift uses no measured value. The valence edge of In₀.₅Ga₀.₅As is its bulk's, at the layer's middle in the clean stack, in each functional's own bands, and a crystal's includes spin–orbit coupling. Its distance from this cell's last filled level is our DFT code's, with r²SCAN's for PBEsol. A measurement from the Fermi level is higher by that level's height over the edge. Against measurements, this study's HSE06 values (r²SCAN's at metals) were off on average by 0.32 eV (28.4%) in 55 shifts of atoms at interfaces or defects (with the right sign in 50 of the 51 of 0.3 eV or more), 0.33 eV (12.1%) in 16 shifts between layers (with the right sign in 16 of the 16 of 0.3 eV or more) and 0.42 eV (42% of a typical shift of 1 eV) in 38 lines counted from another element's or from a metal's Fermi level. Our marks are 25% with nine right signs in ten for each of the first two groups, and 0.5 eV for the third. By those, the first misses. Without GeO₂'s values, whose miss led us to change Ge's PAW file, the first group was 0.29 eV (26.6%) off, and the first misses. 49 more measured values have no calculated one. A measured peak's assignment to a bonding is itself often inferred, and some were measured on another shell, as Ga's and Ge's 3d. Of the shifts in the first two groups, Ga's 6 were 0.39 eV (55%) off, too small. As a test of the frozen core, HSE06's shifts between gas molecules were set against all-electron ΔSCF in PySCF: Ga 2p was, on average over 2 shifts, 0.08 eV (5%) too large. Each value is one atom's, in one small model, and atoms of one bonding differ by a few tenths of an eV in a glass. The core is frozen but for the hole."], "members": [{"member": "a dangling bond on Ga, backed by two As and one O, with F (built at H114), 0.1 Å into the In₀.₅Ga₀.₅As from interface 1: Ga102, bonded to the added F, with bonds to two As, one F and one O", "HSE06": 0.3, "r²SCAN": 0.25, "PBEsol": 0.21}, {"member": "a dangling bond on Ga, backed by two As and one O, with F (built at H122), at interface 2: Ga2, bonded to the added F, with bonds to two As, one F and one O", "HSE06": 0.48, "r²SCAN": 0.43, "PBEsol": 0.39}], "agreement": {"margin": 0.1, "all methods": {"on_each_member's_sign": {"agree": 2, "disagree": 0}, "on_each_pair's_order": {"agree": 1, "disagree": 0}}, "r²SCAN against HSE06": {"on_each_member's_sign": {"agree": 2, "disagree": 0}, "on_each_pair's_order": {"agree": 1, "disagree": 0}, "mean_difference": -0.05, "mean_absolute_difference_as_percent_of_the_mean_size": 12.8, "mean_absolute_difference_in_changes_between_members_as_percent_of_their_mean_size": 0.0}, "PBEsol against HSE06": {"on_each_member's_sign": {"agree": 2, "disagree": 0}, "on_each_pair's_order": {"agree": 1, "disagree": 0}, "mean_difference": -0.09, "mean_absolute_difference_as_percent_of_the_mean_size": 23.1, "mean_absolute_difference_in_changes_between_members_as_percent_of_their_mean_size": 0.0}}}, {"quantity": "the change that the defect makes in an atom's O 1s binding energy, in eV, with the defect in charge 0", "methods_and_checks": ["XPS binding energies by ΔSCF in VASP 6.6.1, with plane waves to 420 eV and PAW potentials, in the screened hybrid HSE06, the meta-GGA r²SCAN and the GGA PBEsol, each self-consistent. A binding energy is the total energy with one core electron taken from one atom, less the ground state's, with the atoms held. The valence electrons relax about the hole. The hole is spherical and has no spin, and the other core electrons are frozen, so there are no multiplets, spin–orbit splittings, satellites or widths. The structures were relaxed beforehand in our DFT code's HSE06. The runs have the one k-point (¼, ¼, ¼). The electron leaves the cell, and the hole's periodic images are removed by this study's own solution of Komsa and Pasquarello's model, with the layers' calculated optical permittivities. That leaves a lone hole at its nearest interface, with the thick layer on each side going on for ever, and with any layer of under 8.5 Å between them as it is. No layer has free carriers. The defect has the lowest form that a search found near its site, from starts that were built by rule or proposed by learned potentials. It's named as it was built, and its bonds show what it became. Only a few of the added and near atoms have a hole. Most near ones were picked for a bond to an added atom or for the largest change of their potential in our DFT code, so they aren't typical. Each charge has the spin that a search for lower electronic states found in our DFT code, and keeps it with the hole. Of the charges that stayed at the defect, those given are up to three that HSE06 has lowest as the Fermi level crosses the gap of In₀.₅Ga₀.₅As, with the one at its top, and the neutral one of a bare O vacancy. None under −4 was tried, and those over +4 only for some impurities and added protons. The defect's own images are removed by that model too, with static permittivities, and its cell is lined up with the clean stack at the far atoms. Each binding energy is calculated as a difference from the same line in a gas, and put on an absolute scale by the measured O 1s at 539.9 eV in H₂O (as given in Huang, J. Chem. Theory Comput., 20, 7990, 2024). A shift uses no measured value. The valence edge of In₀.₅Ga₀.₅As is its bulk's, at the layer's middle in the clean stack, in each functional's own bands, and a crystal's includes spin–orbit coupling. Its distance from this cell's last filled level is our DFT code's, with r²SCAN's for PBEsol. A measurement from the Fermi level is higher by that level's height over the edge. Against measurements, this study's HSE06 values (r²SCAN's at metals) were off on average by 0.32 eV (28.4%) in 55 shifts of atoms at interfaces or defects (with the right sign in 50 of the 51 of 0.3 eV or more), 0.33 eV (12.1%) in 16 shifts between layers (with the right sign in 16 of the 16 of 0.3 eV or more) and 0.42 eV (42% of a typical shift of 1 eV) in 38 lines counted from another element's or from a metal's Fermi level. Our marks are 25% with nine right signs in ten for each of the first two groups, and 0.5 eV for the third. By those, the first misses. Without GeO₂'s values, whose miss led us to change Ge's PAW file, the first group was 0.29 eV (26.6%) off, and the first misses. 49 more measured values have no calculated one. A measured peak's assignment to a bonding is itself often inferred, and some were measured on another shell, as Ga's and Ge's 3d. Of the shifts in the first two groups, O's 12 were 0.50 eV (32.1%) off. As a test of the frozen core, HSE06's shifts between gas molecules were set against all-electron ΔSCF in PySCF: O 1s was, on average over 15 shifts, 0.02 eV (1%) off. Each value is one atom's, in one small model, and atoms of one bonding differ by a few tenths of an eV in a glass. The core is frozen but for the hole."], "members": [{"member": "a dangling bond on Ga, backed by two As and one O, with F (built at H114), 0.1 Å into the In₀.₅Ga₀.₅As from interface 1: O231, 3.4 Å from the defect's centre, with bonds to three Al", "HSE06": -0.06, "r²SCAN": -0.05, "PBEsol": -0.06}, {"member": "a dangling bond on Ga, backed by two As and one O, with F (built at H122), at interface 2: O262, 3.5 Å from the defect's centre, with bonds to three Al", "HSE06": -0.25, "r²SCAN": -0.25, "PBEsol": -0.24}], "agreement": {"margin": 0.1, "all methods": {"on_each_member's_sign": {"agree": 1, "disagree": 0, "too_close_to_tell": 1}, "on_each_pair's_order": {"agree": 1, "disagree": 0}}, "r²SCAN against HSE06": {"on_each_member's_sign": {"agree": 1, "disagree": 0, "too_close_to_tell": 1}, "on_each_pair's_order": {"agree": 1, "disagree": 0}, "mean_difference": 0.005, "mean_absolute_difference_as_percent_of_the_mean_size": 3.2, "mean_absolute_difference_in_changes_between_members_as_percent_of_their_mean_size": 5.3}, "PBEsol against HSE06": {"on_each_member's_sign": {"agree": 1, "disagree": 0, "too_close_to_tell": 1}, "on_each_pair's_order": {"agree": 1, "disagree": 0}, "mean_difference": 0.005, "mean_absolute_difference_as_percent_of_the_mean_size": 3.2, "mean_absolute_difference_in_changes_between_members_as_percent_of_their_mean_size": 5.3}}}]}